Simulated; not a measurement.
{"formula": "Ba2CaUS6", "space_group": "P2_1/c", "property": "Bader charges", "method": {"name": "r²SCAN+rVV10, with Bader's analysis of the density", "program": "our DFT code", "known_error": "In our tests on over 100 crystals, our DFT code's and VASP's mean charges of an element differed by 0.01 e in the median, and by about 0.3 e at most, in perchlorates, where our DFT code's match a calculation with all the electrons."}, "notes": ["A Bader charge is not an oxidation state: in a salt it's usually smaller, and in an alloy it also counts how the atoms share the space.", "Our own script averages the atoms' charges, and gives any maximum of the density on a bond between two like atoms of a non-metal or metalloid to those atoms.", "The values leave out spin–orbit coupling.", "The remaining notes are on the crystal's structure and ground state.", "The gap in r²SCAN+rVV10 is typically 20 to 30% too narrow, by our tests.", "With spin–orbit coupling a gap in r²SCAN+rVV10 is usually too narrow, so it needn't be nearer the real one than the gap without."], "values": {"mean_charges_e": {"Ba": 1.53, "Ca": 1.5, "U": 2.2, "S": -1.13}, "mean_basin_volumes_Å3": {"Ba": 27.3, "Ca": 12.9, "U": 17.0, "S": 31.2}}, "structure": {"cell": {"a": 7.129, "b": 7.433, "c": 12.481, "beta": 124.73}, "sites": [["Ba", "4e", 0.2321, 0.0641, 0.7491], ["Ca", "2a", 0, 0, 0], ["U", "2d", 0.5, 0, 0.5], ["S", "4e", 0.1678, 0.1902, 0.4575], ["S", "4e", 0.268, 0.7133, 0.4554], ["S", "4e", 0.3445, 0.0181, 0.2604]], "relaxed_in": "r²SCAN+rVV10", "starting_structure": "a calculated one from the Alexandria database"}, "ground_state": {"method": "r²SCAN+rVV10", "program": "our DFT code", "energy_above_hull_meV_per_atom": 0, "magnetic_order": "none"}, "run_times": {"this_property": ["Our DFT code, r²SCAN+rVV10 single point with Bader charges (20 atoms, 72 k-points): 33 s on 16 vCPUs (Intel Xeon)."]}}